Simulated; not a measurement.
{"material": "amorphous Hf₅₀Y₃₁Zr₁₉ oxide", "family": "amorphous high-κ oxides", "design": {"base": "Hf", "second": "Zr", "second_percent": 19, "third": "Y", "third_percent": 31, "fourth": null, "fourth_percent": 0, "nitrogen": 0}, "nominal_atomic_percent": {"Hf": 17.57, "O": 64.85, "Y": 10.9, "Zr": 6.68}, "method": "One cell of this glass, which learned potentials quenched from the melt and DFT then relaxed. One cell's values scatter about the glass's. Springs kept the hot anions from pairing. So fast a quench leaves more disorder than a real glass has, and the composition may really crystallise or unmix. VASP then calculated the cells in r²SCAN+rVV10 at one k-point, without spin. A cell counts as relaxed if no force is over 0.15 eV/Å. A learned potential proposes how the ions follow a strain or a field, and directions in which it slides are pinned. That can leave one cell's modulus a fifth too high. The moduli are Voigt's averages, an upper bound. Neighbours are counted within 1.32 times the cation's usual distance to its three nearest anions, and their means are over the cations. The mean bond length averages each kind of bond's median. The formation energy is from the elements' crystals and molecules, whose runs had their own cutoff and k-meshes, with no correction. The electrons' responses are plain r²SCAN's. The spectrum is of independent electrons on a finer mesh, with the empty bands raised by HSE06's shift. Tauc's line is fitted where α is 30,000 to 200,000 per cm, and no gap is given where it ends well below the cells' lowest transitions. The index is at 633 nm, from ε∞ in a finite field, with that spectrum's dispersion.", "check_against_measurements": {"summary": "Against measurements on dense films and bulk glasses of oxides and oxynitrides, this method's mean error, and its root-mean-square error in a change, were: density 1% low and 5% (45 cases); Young's modulus 18% low and 21% (29 cases); index 1% high and 3% (34 cases); dielectric constant κ 3% low and 37% (76 cases); Tauc gap 13% low and 23% (31 cases, and 1 with no value). Over amorphous materials of all sorts, they were 1% high and 2% for 50 bond lengths, and 1% high and 13% for 53 coordination numbers. No formation energy or thermal conductivity was compared.", "properties": {"density": {"bar": "met", "least_change_taken_as_resolved": "12%"}, "Young's modulus": {"bar": "missed, with an error in a change of 21% (23% among films), against a bar of 11% and 64% for predicting no change", "least_change_taken_as_resolved": "26%"}, "refractive index": {"bar": "missed, with an error in a change of 4.1% among films, against a bar of 3.5% and 19% for predicting no change", "least_change_taken_as_resolved": "7%"}, "dielectric constant κ": {"bar": "missed, with an error in a change of 37% (45% among films), against a bar of 15% and 90% for predicting no change", "least_change_taken_as_resolved": "57%"}, "Tauc gap": {"bar": "missed, with an error in a change of 23%, against a bar of 9% and 39% for predicting no change", "least_change_taken_as_resolved": "26%"}, "mean bond length": {"bar": "missed, with an error in a change of 2.7% among films, against a bar of 2% and 22% for predicting no change", "least_change_taken_as_resolved": "4%"}, "mean coordination number": {"bar": "missed, with an error in a change of 13% (15% among films), against a bar of 10% and 69% for predicting no change", "least_change_taken_as_resolved": "17%"}}}, "atoms_in_the_cell": {"Hf": 17, "O": 63, "Y": 10, "Zr": 7}, "density_g_per_cm3": 7.698, "youngs_modulus_gpa": 161.273, "mean_coordination": 6.618, "mean_bond_length_angstrom": 2.177, "formation_energy_ev_per_atom": -3.816, "bulk_modulus_gpa": 135.397, "shear_modulus_gpa": 61.957, "failures": [], "structure_from_the_learned_potential": {"cubic_cell_side_angstrom": 10.656, "positions_angstrom": {"Hf": [[7.847, 4.24, 6.824], [3.399, 10.47, 9.743], [0.257, 4.992, 1.202], [6.036, 9.548, 4.093], [0.221, 3.106, 4.437], [8.665, 7.316, 6.078], [1.883, 1.747, 7.642], [1.365, 8.53, 7.74], [9.396, 10.347, 7.719], [7.544, 1.451, 5.379], [6.76, 1.504, 9.233], [5.774, 6.237, 8.58], [10.097, 3.054, 9.329], [1.241, 1.648, 1.565], [7.66, 4.265, 3.647], [5.376, 6.627, 2.359], [4.603, 3.862, 5.933]], "O": [[10.114, 6.259, 2.59], [9.144, 0.454, 5.825], [7.38, 0.47, 3.603], [2.063, 6.663, 8.302], [7.325, 5.878, 2.411], [0.227, 9.584, 6.518], [3.741, 2.309, 6.863], [0.752, 3.136, 0.249], [8.021, 8.83, 7.167], [2.692, 1.634, 9.529], [8.113, 5.528, 5.213], [9.513, 4.867, 10.396], [10.306, 0.797, 0.61], [6.596, 8.477, 2.174], [4.617, 10.313, 0.685], [6.668, 2.871, 2.407], [4.586, 8.031, 3.584], [8.295, 2.624, 10.1], [1.228, 8.39, 2.623], [4.029, 7.509, 1.056], [1.295, 3.672, 2.783], [9.42, 9.654, 2.519], [2.045, 10.585, 0.877], [8.921, 3.09, 4.953], [7.833, 10.462, 9.082], [2.332, 5.086, 0.866], [5.047, 5.441, 4.181], [2.117, 0.011, 3.809], [1.266, 2.025, 5.702], [5.293, 7.1, 6.775], [4.381, 9.208, 5.597], [9.901, 7.935, 4.556], [4.113, 5.528, 9.457], [5.538, 2.733, 10.41], [7.817, 6.139, 7.693], [7.403, 8.152, 4.571], [10.583, 1.477, 3.183], [6.007, 0.282, 5.774], [6.917, 0.683, 0.684], [0.531, 5.028, 5.129], [0.608, 6.793, 0.099], [8.728, 8.125, 0.536], [6.535, 3.329, 5.217], [10.394, 8.994, 8.987], [5.48, 8.188, 9.187], [5.172, 0.281, 8.769], [4.722, 0.242, 3.216], [5.892, 4.385, 7.525], [9.723, 4.164, 7.668], [3.151, 5.187, 6.239], [7.56, 2.169, 7.444], [1.531, 3.707, 8.343], [10.377, 6.891, 7.279], [10.575, 1.35, 8.307], [2.723, 6.097, 3.484], [3.368, 2.413, 1.532], [7.007, 6.119, 10.167], [3.888, 2.892, 4.242], [1.942, 7.581, 5.727], [2.517, 10.39, 7.666], [4.877, 4.825, 1.55], [9.106, 3.723, 2.283], [2.31, 8.757, 9.713]], "Y": [[3.445, 3.582, 10.208], [5.797, 9.302, 7.339], [0.069, 10.134, 4.358], [6.66, 9.187, 0.079], [3.204, 9.364, 2.32], [3.585, 0.748, 5.134], [7.263, 4.286, 0.576], [0.139, 9.237, 0.606], [9.217, 6.824, 9.435], [8.653, 1.303, 1.924]], "Zr": [[8.589, 7.838, 2.694], [3.919, 7.069, 5.318], [0.926, 6.873, 3.939], [3.392, 4.276, 2.834], [5.293, 1.501, 1.669], [1.167, 5.316, 7.084], [2.703, 6.779, 10.338]]}}, "structure_relaxed_by_dft": {"cubic_cell_side_angstrom": 10.631, "positions_angstrom": {"Hf": [[7.853, 4.225, 6.81], [3.427, 10.391, 9.706], [0.261, 4.943, 1.246], [6.001, 9.545, 4.062], [0.22, 3.068, 4.456], [8.587, 7.315, 6.078], [1.894, 1.691, 7.647], [1.358, 8.485, 7.707], [9.381, 10.331, 7.685], [7.508, 1.456, 5.342], [6.79, 1.5, 9.228], [5.75, 6.233, 8.556], [10.132, 3.037, 9.363], [1.315, 1.547, 1.702], [7.659, 4.272, 3.64], [5.37, 6.628, 2.324], [4.593, 3.845, 5.939]], "O": [[10.105, 6.267, 2.605], [9.09, 0.418, 5.776], [7.305, 0.516, 3.544], [1.977, 6.589, 8.314], [7.318, 5.881, 2.406], [0.282, 9.615, 6.482], [3.733, 2.28, 6.82], [0.777, 3.089, 0.309], [7.954, 8.835, 7.175], [2.764, 1.601, 9.482], [8.078, 5.529, 5.21], [9.514, 4.85, 10.387], [10.351, 0.762, 0.669], [6.573, 8.472, 2.154], [4.636, 10.278, 0.686], [6.68, 2.902, 2.39], [4.564, 8.013, 3.547], [8.323, 2.593, 10.146], [1.233, 8.471, 2.782], [3.999, 7.499, 1.048], [1.32, 3.603, 2.824], [9.367, 9.635, 2.509], [2.072, 10.509, 0.78], [8.895, 3.106, 4.993], [7.909, 10.465, 9.115], [2.338, 5.042, 0.892], [5.012, 5.44, 4.136], [2.041, 0.341, 3.46], [1.285, 1.939, 5.677], [5.27, 7.087, 6.733], [4.294, 9.214, 5.521], [9.828, 7.944, 4.565], [4.101, 5.497, 9.419], [5.564, 2.733, 10.396], [7.786, 6.125, 7.692], [7.338, 8.136, 4.568], [10.43, 1.499, 3.22], [5.973, 0.283, 5.74], [6.906, 0.665, 0.673], [0.505, 4.996, 5.131], [0.621, 6.783, 0.165], [8.717, 8.086, 0.533], [6.517, 3.336, 5.202], [10.371, 8.958, 8.948], [5.399, 8.182, 9.146], [5.226, 0.27, 8.763], [4.666, 0.232, 3.197], [5.889, 4.369, 7.515], [9.724, 4.177, 7.686], [3.132, 5.16, 6.23], [7.569, 2.16, 7.426], [1.532, 3.646, 8.342], [10.325, 6.896, 7.224], [10.564, 1.335, 8.303], [2.666, 6.076, 3.479], [3.388, 2.39, 1.536], [6.973, 6.151, 10.157], [3.913, 2.889, 4.225], [1.937, 7.553, 5.754], [2.565, 10.329, 7.645], [4.881, 4.818, 1.52], [9.133, 3.761, 2.3], [2.324, 8.686, 9.642]], "Y": [[3.439, 3.547, 10.196], [5.71, 9.296, 7.276], [0.051, 10.13, 4.31], [6.665, 9.155, 0.045], [3.21, 9.349, 2.272], [3.5, 0.796, 5.058], [7.235, 4.29, 0.574], [0.13, 9.202, 0.594], [9.219, 6.799, 9.411], [8.65, 1.337, 1.867]], "Zr": [[8.555, 7.814, 2.695], [3.895, 7.047, 5.275], [0.891, 6.87, 3.994], [3.396, 4.273, 2.82], [5.314, 1.487, 1.676], [1.12, 5.262, 7.083], [2.687, 6.734, 10.312]]}}, "run_times": ["melt and quench on the learned potential PET-MAD-S 1.6 (with VASP's single points, to correct its pressure), 6 runs (97 to 102 atoms): 7,864 to 12,808 s each on 4 vCPUs (AMD EPYC).", "r²SCAN+rVV10 relaxation in VASP, 6 runs (97 to 102 atoms): 257 to 822 s each on 16 vCPUs (AMD EPYC, Intel Xeon).", "r²SCAN response to a field in VASP, 4 runs (97 to 102 atoms): 1,072 to 2,426 s each on 16 vCPUs (AMD EPYC, Intel Xeon).", "r²SCAN+rVV10 force constants in VASP, 4 runs (97 to 102 atoms): 681 to 901 s each on 16 vCPUs (AMD EPYC, Intel Xeon).", "r²SCAN+rVV10 elastic constants in VASP, 6 runs (97 to 102 atoms): 745 to 1,968 s each on 16 vCPUs (AMD EPYC, Intel Xeon).", "HSE06 levels in VASP, 4 runs (97 to 102 atoms): 352 to 438 s each on 16 vCPUs (AMD EPYC, Intel Xeon).", "r²SCAN optical spectrum in VASP, 4 runs (97 to 102 atoms): 751 to 1,193 s each on 16 vCPUs (AMD EPYC, Intel Xeon)."]}